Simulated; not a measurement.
{"formula": "Fr3Co2Cl8", "space_group": "R-3m", "property": "relaxed structure and formation energy", "method": {"name": "r²SCAN+U+rVV10 (U = 2.3 eV on Co)", "program": "dft", "known_error": "On oxides and halides with a U in our tests, it missed measured formation enthalpies by 0.03 eV per atom and volumes by 2% on average."}, "notes": ["DFT took every step of the relaxation. No distortion of lower symmetry was looked for, except any that an order of spins or orbitals brings, so the crystal may be unstable against one.", "The values with spin–orbit coupling rest on a further run, with no atom moved and the spins started along c. All the others leave it out.", "The hull is built from a list of measured and predicted phases of these elements, in the same method. Most of those were relaxed by a learned potential and then loosely by DFT, which in a few left the potential's cell as it was.", "The energies of the metals with a U, and of O₂, F₂ and Cl₂, each have a shift that is fitted to measured formation enthalpies.", "The states at the Fermi level are averaged over about 0.1 eV.", "A label such as Fr1 counts that element's sites, in the structure's order.", "The formation energy is relative to bcc Fr (a calculated form, as the solid has never been made), Co's fitted energy and Cl₂'s fitted energy.", "Our list of phases has no other structure of this formula, so none was compared.", "Nearly all the compounds of Fr from which the hull is built are copies of like elements' compounds, so a missing competing phase is likelier than usual.", "Francium has no stable isotope, so this crystal is radioactive.", "r²SCAN+U+rVV10 can choose the wrong magnetic order, or give one to a crystal that really has none."], "caution": "Some of these results are doubtful; see the notes after them.", "structure": {"cell": {"a": 7.211, "c": 28.329}, "sites": [["Fr", "3a", 0, 0, 0], ["Fr", "6c", 0, 0, 0.2082], ["Co", "6c", 0, 0, 0.4096], ["Cl", "6c", 0, 0, 0.3314], ["Cl", "18h", 0.1667, 0.8333, 0.5629]], "relaxed_in": "r²SCAN+U+rVV10 (U = 2.3 eV on Co)", "before_relaxation": {"source": "a guess, made by putting other elements into another crystal's structure, with its cell estimated from like compounds, by learned potentials and a fit to DFT's volumes", "space_group": "R-3m", "cell": {"a": 7.315, "c": 28.493}, "sites": [["Fr", "3a", 0, 0, 0], ["Fr", "6c", 0, 0, 0.2076], ["Co", "6c", 0, 0, 0.4087], ["Cl", "6c", 0, 0, 0.3303], ["Cl", "18h", 0.1657, 0.8343, 0.5637]]}}, "values": {"formation_energy_eV_per_atom": -1.538, "energy_above_hull_meV_per_atom": 45, "band_gap_eV": 0.0, "states_at_fermi_level_per_eV_per_atom": 0.67, "unenhanced_sommerfeld_coefficient_mJ_per_K2_per_mol_of_atoms": 1.57, "density_g_per_cm3": 4.18, "volume_Å3_per_atom": 32.71, "magnetic_order": "antiferromagnetic", "kind_of_order_is_decided_in_this_method": false, "net_moment_μB_per_formula_unit": 0.0, "formation_energy_with_spin_orbit_eV_per_atom": -1.537, "band_gap_with_spin_orbit_eV": 0.0, "states_at_fermi_level_with_spin_orbit_per_eV_per_atom": 0.67, "dimensions_of_bonding": 3, "is_polar": false, "nearest_neighbours_Å": {"Co–Cl": 2.22, "Fr–Cl": 3.49}, "neighbours": {"Fr1": "12 Cl (6 at 3.60 and 6 at 4.16 Å)", "Fr2": "10 Cl (1 at 3.49, 3 at 3.62 and 6 at 3.66 Å)", "Co": "4 Cl at 2.22 Å [CoCl₄ tetrahedron]", "Cl1": "1 Co at 2.22 Å and 4 Fr (1 at 3.49 and 3 at 4.16 Å)", "Cl2": "1 Co at 2.22 Å and 4 Fr (1 at 3.60, 1 at 3.62 and 2 at 3.66 Å)"}, "lowest_mixture_of_other_formulas": [{"formula": "FrCoCl3", "space_group": "P6_3/mmc", "share_of_atoms": 0.481, "formation_energy_eV_per_atom": -1.59, "structure_is_by_analogy": true}, {"formula": "Fr2CoCl4", "space_group": "Pnma", "share_of_atoms": 0.404, "formation_energy_eV_per_atom": -1.782, "structure_is_by_analogy": true}, {"formula": "FrCl5", "space_group": "C2/m", "share_of_atoms": 0.115, "formation_energy_eV_per_atom": -0.857, "structure_is_by_analogy": true}], "energy_above_that_mixture_meV_per_atom": 45}, "notes_on_the_results": {"notes": ["The relaxed crystal is itself among the listed phases, one built by analogy with a form of Cs₃Co₂Cl₈.", "The magnetic order is undecided, since the lowest states are too close to rank with confidence.", "In its magnetic order, a distortion strains the crystal by up to 0.6% and shifts atoms by up to 0.03 Å, which is averaged out in the structure that is given.", "Occupations of the d shells' natural orbitals, out of 1 for each spin, with U = 2.3 eV on Co: Co, majority 1.00 × 5 and minority 0.99, 0.71, 0.18 × 2, 0.15.", "The electrons with a U may settle in several states, and this is the lowest that a search found in this cell.", "The crystal comes out as a metal with its U, which suits insulators: a U favours moments, and an order of charges or orbitals that would open a gap can be missed."]}, "run_times": {"relaxation_and_ground_state": ["r²SCAN+U+rVV10 single point, 8 runs (13 atoms): from 71 s (48 k-points, light settings) to 7.1 min (25 k-points, spin-polarised) on 4 vCPUs (Intel Xeon), summing to 27 min.", "r²SCAN+U+rVV10 single point, 19 runs (spin-polarised): from 16 s (13 atoms, 48 k-points, light settings) to 4.4 min (26 atoms, 120 k-points) on 16 vCPUs, summing to 17 min.", "r²SCAN+U+rVV10 search for the lowest filling of the orbitals, 3 runs (spin-polarised, light settings): from 95 s (26 atoms, 4 k-points) to 13 min (13 atoms, 9 k-points) on 4 vCPUs (Intel Xeon), summing to 21 min.", "r²SCAN+U+rVV10 relaxation, 4 runs (13 atoms, spin-polarised): from 6.3 min (108 k-points, 5 steps) to 8.7 min (98 k-points, 8 steps) on 16 vCPUs (Intel Xeon), summing to 28 min.", "r²SCAN+U+rVV10 single point with band energies (26 atoms, 120 k-points, bands at 120 k-points, spin-polarised): 7.1 min on 16 vCPUs (Intel Xeon).", "r²SCAN+U+rVV10 single point with density of states (26 atoms, 24 k-points, 192-point k-mesh for the density of states, spin-polarised): 2.5 min on 16 vCPUs (Intel Xeon).", "r²SCAN+U+rVV10+SOC single point with density of states (26 atoms, 24 k-points, 192-point k-mesh for the density of states): 46 min on 16 vCPUs (Intel Xeon).", "Together these used 30 vCPU-hours."]}}